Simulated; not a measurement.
{"material": "amorphous SiO₂/largely crystalline HfO₂ with an oxide layer of 75% Sr and 25% Tc", "family": "dipole layers between amorphous silica and largely crystalline hafnia", "design": {"dopant": "Tc", "codopant": "Sr", "share": 75}, "added_cations_1e14_per_cm2": {"Sr": 5.44, "Tc": 1.81}, "method": "Learned potentials made this structure. NEP89 quenched the two films, and PET-MAD relaxed them, and then, with every mass set to 25 u, melted the middle of the stack at 5000 K, held it at 3200 K for 4.5 ps, cooled it to 1400 K in 9 ps and then to 100 K, and relaxed it. r²SCAN at 500 eV (PAW, Γ point, dipole correction) then relaxed it for up to 12 steps, towards 0.12 eV/Å. Atoms tagged 0 stayed where the potentials put them, and those tagged 2 moved as one body. The undoped stacks' and crystalline oxides' values were calculated beforehand in the DFT code, with the same PAW files. A threshold shift is the vacuum step of a blank, which is the same stack with a layer of HfO₂, less this stack's. In trials with Tc alone, no chain of bonds joined the silica to the hafnia in 8 of 11 cells. The shift of such a cell is that of two separate faces with the oxide between them, and not of a bonded gate stack.", "check_against_measurements": "This method missed its check: for six elements, differences between mean shifts were 0.32 V off, where 0.25 was allowed and predicting no change gives 0.44. That supports a large change's direction, and not its size. The other quantities are unchecked. Measured with Sr alone, in other stacks: the most negative of five caps of unknown dose (Kirsch et al., Applied Physics Letters, 2008), whose shifts were 0.25 to 0.6 V in size (Sivasubramani et al., VLSI Symposium 2007). No measured shift was compared for Tc.", "limits": "There is no silicon channel, gate metal or fixed charge, and the layer was put at the interface by hand. The potentials have no explicit long-range electrostatics. PET-MAD's energies favour large dipoles more than r²SCAN's do, so it probably exaggerates differences between layers. The slab's free faces can set its gap. The melt's height is fixed by an assumed volume for each oxide, which the added thickness mostly repeats.", "note": "This is one small glass. Its step scatters from glass to glass by 0.6 to 1.2 V, depending on the layer, so only the mean of many is a prediction. A state's shares are as the DFT code divides it among the atoms, and another division would give other shares.", "zero_of_the_shifts": "The blank only adds HfO₂ to HfO₂, which should shift nothing, yet its vacuum step lies 0.26 ± 0.05 V from that of the stack with no layer, for an unknown cause. So the zero of these shifts is unsure by about that much, and those from the blank were mostly more negative than the measured ones.", "threshold_shift_of_all_cells_V": {"mean": -0.883, "standard_error": 0.09, "cells": 110, "mean_from_the_stack_with_no_layer": -0.602}, "left_out_of_the_mean_because": "the gap was under 0.2 eV", "r2SCAN": {"vacuum_step_hafnia_less_silica_eV": -1.859, "slab_gap_eV": 0.013, "highest_filled_state_shares": {"O": 0.41, "Si": 0.0, "Hf": 0.01, "Tc": 0.55, "Sr": 0.02}, "lowest_empty_state_shares": {"O": 0.46, "Si": 0.0, "Hf": 0.02, "Tc": 0.51, "Sr": 0.01}, "threshold_shift_V": 0.569, "largest_force_left_eV_per_angstrom": 0.287, "dopants": {"Sr": {"effective_coordination_number": 5.01, "oxygen_bond_angstrom": 2.517, "share_of_its_oxygens_on_Si": 0.41, "share_of_its_oxygens_on_Hf": 0.36}, "Tc": {"effective_coordination_number": 4.05, "oxygen_bond_angstrom": 1.776, "share_of_its_oxygens_on_Si": 0.0, "share_of_its_oxygens_on_Hf": 0.44}}, "Si_O_Si_bridges": 44, "oxygens_on_one_Si": 8, "O_O_bonds": 1}, "structure_from_the_learned_potentials": {"cell_angstrom": [10.5, 10.5, 30.0], "elements": "O Si O Si O O O Si Si Si Si O O O O O O O Si O O O O O O O O Si Si O O O Si Si Si Si O O O O O Si O Si Si O O Si O O O Si Si Si O O Si O O O O O O O O O O Si Si O O Si O O O Hf Hf O O O O Hf Hf O O Hf O O O Hf Hf O Hf O O O O O O Hf Hf Hf O Hf Hf O O O O O O O O O Hf Hf Hf O O O O Hf Hf O O O Hf O O Hf O Hf Hf O Hf O O O O Hf O O O O Tc O O Sr O O O Tc Sr O Sr O Sr O O O Sr O O O Sr", "tags": "000111001000100001110011001000101100001100001110000111111100111110111110122111221122221221111121112222111211111111122221222222111121212122122222111111111111111111111", "positions_angstrom": [[5.39, 8.342, 5.829], [2.246, 3.444, 5.913], [2.34, 6.485, 7.897], [2.436, 8.942, 11.403], [9.07, 5.188, 10.693], [5.254, 8.442, 10.483], [1.194, 2.421, 5.196], [0.856, 8.887, 6.412], [7.768, 4.413, 10.081], [4.861, 2.137, 6.528], [2.404, 6.354, 6.268], [0.125, 1.775, 7.521], [9.542, 9.63, 10.502], [1.341, 10.381, 5.974], [5.27, 7.155, 8.145], [6.27, 3.005, 6.54], [5.158, 4.375, 8.388], [3.209, 3.786, 9.822], [1.752, 1.303, 11.217], [5.747, 9.398, 13.062], [3.773, 2.955, 5.621], [7.704, 4.504, 8.424], [7.016, 0.751, 17.297], [3.94, 4.797, 12.1], [3.962, 6.274, 5.9], [1.108, 8.76, 8.009], [2.514, 8.094, 10.044], [6.443, 4.4, 7.392], [5.823, 9.786, 6.443], [7.312, 9.922, 5.854], [7.228, 0.354, 10.126], [1.628, 7.661, 5.673], [5.594, 5.244, 12.252], [6.841, 1.733, 10.878], [0.986, 2.712, 8.501], [5.941, 8.342, 9.0], [6.418, 5.698, 6.4], [5.719, 9.681, 8.072], [2.775, 0.028, 11.226], [9.276, 9.623, 13.239], [4.353, 1.982, 8.079], [0.433, 1.247, 6.017], [5.031, 0.62, 5.97], [8.786, 10.09, 6.407], [10.191, 9.828, 11.996], [5.629, 6.826, 12.578], [3.486, 8.248, 12.432], [1.553, 7.498, 8.911], [9.752, 8.802, 6.144], [9.444, 0.815, 5.555], [1.853, 4.984, 5.578], [2.711, 4.084, 11.309], [0.1, 5.157, 10.172], [5.15, 8.313, 12.115], [0.982, 8.772, 12.098], [2.466, 2.592, 11.995], [3.083, 5.955, 17.302], [5.366, 2.392, 10.408], [0.121, 3.906, 9.148], [8.699, 10.322, 8.022], [7.546, 8.341, 9.294], [6.444, 5.003, 10.867], [6.047, 4.466, 13.55], [0.36, 6.626, 9.558], [1.497, 1.747, 9.698], [2.088, 3.343, 7.512], [1.308, 4.908, 11.294], [8.286, 9.802, 9.491], [4.545, 3.118, 9.196], [7.934, 2.844, 10.412], [6.735, 1.556, 12.438], [5.295, 6.881, 6.543], [6.452, 5.826, 19.202], [7.85, 0.554, 24.8], [7.522, 9.304, 22.987], [4.945, 5.887, 20.594], [7.412, 0.554, 19.426], [0.865, 7.67, 21.137], [10.291, 0.559, 24.749], [4.993, 9.31, 22.791], [3.26, 1.943, 19.718], [2.142, 3.882, 19.47], [1.16, 4.054, 23.276], [2.599, 4.053, 24.802], [5.04, 7.559, 24.749], [8.996, 5.804, 24.376], [8.865, 4.041, 20.995], [7.85, 4.054, 24.804], [2.273, 2.304, 22.988], [9.954, 2.283, 20.686], [7.369, 7.722, 19.037], [3.281, 9.593, 19.58], [7.59, 4.088, 19.388], [5.896, 0.589, 21.047], [2.6, 0.553, 24.802], [8.625, 2.256, 19.106], [7.611, 7.518, 17.156], [0.88, 0.543, 21.026], [7.522, 2.305, 22.989], [3.744, 5.803, 24.377], [3.745, 9.302, 24.376], [6.41, 4.056, 23.277], [1.259, 5.783, 19.523], [10.077, 5.731, 20.628], [9.941, 9.252, 20.625], [2.272, 9.304, 22.987], [2.028, 7.243, 17.381], [8.643, 9.474, 18.973], [0.323, 5.952, 15.336], [0.896, 3.898, 21.13], [0.789, 2.37, 19.022], [6.2, 4.093, 21.108], [6.126, 2.408, 19.12], [3.724, 4.224, 20.666], [4.909, 2.488, 20.711], [1.159, 0.554, 23.276], [8.996, 2.305, 24.377], [10.291, 4.059, 24.746], [10.245, 2.311, 22.792], [8.917, 7.432, 20.439], [7.851, 7.554, 24.801], [1.16, 7.554, 23.274], [8.995, 9.304, 24.376], [2.6, 7.553, 24.8], [10.244, 9.313, 22.79], [10.244, 5.813, 22.79], [4.878, 9.163, 20.732], [3.655, 7.482, 20.933], [8.791, 0.521, 20.969], [2.191, 7.647, 19.501], [2.272, 5.803, 22.987], [1.894, 0.523, 19.239], [6.41, 7.554, 23.276], [4.549, 2.466, 16.976], [6.409, 0.554, 23.275], [9.176, 5.242, 18.79], [7.523, 5.803, 22.99], [10.291, 7.559, 24.747], [6.182, 7.583, 21.105], [3.745, 2.303, 24.378], [4.995, 2.31, 22.793], [5.04, 4.058, 24.749], [5.041, 0.556, 24.748], [4.994, 5.813, 22.792], [1.502, 0.554, 15.541], [3.817, 6.228, 18.773], [0.78, 9.202, 19.04], [2.215, 7.196, 14.474], [2.78, 1.006, 14.493], [7.189, 3.832, 17.165], [6.1, 9.32, 19.153], [6.224, 2.307, 16.885], [4.753, 2.373, 13.383], [0.412, 0.833, 11.976], [10.273, 4.028, 16.818], [2.111, 0.588, 17.196], [6.599, 5.872, 15.601], [2.32, 4.488, 17.505], [3.958, 6.068, 15.962], [6.468, 2.118, 15.162], [10.025, 7.783, 16.845], [9.354, 5.849, 15.565], [1.02, 9.389, 15.29], [0.201, 1.688, 15.519], [7.416, 0.031, 14.138]]}, "structure_after_r2SCAN": {"cell_angstrom": [10.5, 10.5, 30.0], "elements": "O Si O Si O O O Si Si Si Si O O O O O O O Si O O O O O O O O Si Si O O O Si Si Si Si O O O O O Si O Si Si O O Si O O O Si Si Si O O Si O O O O O O O O O O Si Si O O Si O O O Hf Hf O O O O Hf Hf O O Hf O O O Hf Hf O Hf O O O O O O Hf Hf Hf O Hf Hf O O O O O O O O O Hf Hf Hf O O O O Hf Hf O O O Hf O O Hf O Hf Hf O Hf O O O O Hf O O O O Tc O O Sr O O O Tc Sr O Sr O Sr O O O Sr O O O Sr", "tags": "000111001000100001110011001000101100001100001110000111111100111110111110122111221122221221111121112222111211111111122221222222111121212122122222111111111111111111111", "positions_angstrom": [[5.39, 8.342, 5.829], [2.246, 3.444, 5.913], [2.34, 6.485, 7.897], [2.496, 8.953, 11.338], [9.044, 5.192, 10.68], [5.297, 8.445, 10.493], [1.194, 2.421, 5.196], [0.856, 8.887, 6.412], [7.74, 4.413, 10.08], [4.861, 2.137, 6.528], [2.404, 6.354, 6.268], [0.125, 1.775, 7.521], [9.538, 9.616, 10.478], [1.341, 10.381, 5.974], [5.27, 7.155, 8.145], [6.27, 3.005, 6.54], [5.158, 4.375, 8.388], [3.205, 3.792, 9.813], [1.783, 1.293, 11.206], [5.822, 9.32, 13.118], [3.773, 2.955, 5.621], [7.704, 4.504, 8.424], [7.174, 0.593, 16.927], [3.845, 4.913, 12.059], [3.962, 6.274, 5.9], [1.108, 8.76, 8.009], [2.578, 8.072, 9.995], [6.443, 4.4, 7.392], [5.823, 9.786, 6.443], [7.312, 9.922, 5.854], [7.224, 0.369, 10.074], [1.628, 7.661, 5.673], [5.528, 5.224, 12.155], [6.81, 1.709, 10.884], [0.986, 2.712, 8.501], [5.941, 8.342, 9.0], [6.418, 5.698, 6.4], [5.719, 9.681, 8.072], [2.818, 0.034, 11.135], [9.363, 9.524, 13.214], [4.353, 1.982, 8.079], [0.433, 1.247, 6.017], [5.031, 0.62, 5.97], [8.786, 10.09, 6.407], [10.233, 9.78, 11.95], [5.624, 6.783, 12.566], [3.533, 8.276, 12.384], [1.553, 7.498, 8.911], [9.752, 8.802, 6.144], [9.444, 0.815, 5.555], [1.853, 4.984, 5.578], [2.683, 4.077, 11.294], [0.075, 5.158, 10.17], [5.2, 8.299, 12.127], [1.029, 8.743, 11.976], [2.469, 2.594, 11.985], [3.2, 5.768, 16.972], [5.357, 2.395, 10.398], [0.121, 3.906, 9.148], [8.699, 10.322, 8.022], [7.551, 8.334, 9.263], [6.387, 5.044, 10.77], [6.005, 4.347, 13.365], [0.362, 6.627, 9.561], [1.504, 1.756, 9.692], [2.088, 3.343, 7.512], [1.271, 4.893, 11.295], [8.279, 9.798, 9.484], [4.541, 3.119, 9.196], [7.895, 2.859, 10.469], [6.686, 1.421, 12.417], [5.295, 6.881, 6.543], [6.565, 5.687, 18.875], [7.916, 0.388, 24.432], [7.587, 9.138, 22.619], [5.031, 5.731, 20.216], [7.489, 0.375, 18.995], [0.958, 7.519, 20.78], [10.356, 0.393, 24.381], [5.059, 9.144, 22.423], [3.331, 1.759, 19.391], [2.216, 3.669, 19.104], [1.225, 3.888, 22.908], [2.664, 3.887, 24.434], [5.106, 7.392, 24.381], [9.061, 5.638, 24.008], [8.965, 3.884, 20.646], [7.915, 3.888, 24.436], [2.338, 2.138, 22.62], [10.023, 2.106, 20.318], [7.484, 7.568, 18.673], [3.36, 9.425, 19.251], [7.687, 3.954, 19.023], [5.98, 0.424, 20.675], [2.665, 0.387, 24.434], [8.69, 2.1, 18.764], [7.75, 7.352, 16.811], [0.959, 0.366, 20.672], [7.588, 2.139, 22.621], [3.81, 5.637, 24.009], [3.811, 9.136, 24.008], [6.475, 3.889, 22.909], [1.413, 5.602, 19.231], [10.189, 5.561, 20.253], [10.031, 9.095, 20.25], [2.337, 9.138, 22.619], [2.109, 7.022, 17.058], [8.733, 9.308, 18.62], [0.395, 5.641, 15.015], [0.986, 3.71, 20.779], [0.85, 2.166, 18.654], [6.288, 3.917, 20.754], [6.175, 2.258, 18.719], [3.832, 4.061, 20.243], [4.996, 2.323, 20.327], [1.224, 0.388, 22.908], [9.061, 2.138, 24.009], [10.356, 3.893, 24.378], [10.31, 2.145, 22.424], [9.02, 7.263, 20.082], [7.916, 7.388, 24.433], [1.225, 7.388, 22.906], [9.061, 9.138, 24.008], [2.665, 7.386, 24.432], [10.309, 9.147, 22.422], [10.309, 5.647, 22.422], [4.972, 9.001, 20.357], [3.751, 7.315, 20.581], [8.868, 0.354, 20.593], [2.293, 7.486, 19.134], [2.338, 5.637, 22.619], [1.978, 0.34, 18.858], [6.475, 7.388, 22.908], [4.706, 2.323, 16.212], [6.474, 0.387, 22.907], [9.32, 5.079, 18.443], [7.588, 5.637, 22.622], [10.356, 7.393, 24.379], [6.272, 7.432, 20.761], [3.81, 2.137, 24.01], [5.06, 2.144, 22.425], [5.105, 3.892, 24.381], [5.106, 0.39, 24.38], [5.059, 5.647, 22.424], [1.551, 0.248, 15.222], [3.963, 6.122, 18.41], [0.867, 9.035, 18.671], [2.355, 6.82, 14.106], [2.73, 0.761, 14.072], [7.396, 3.778, 16.914], [6.177, 9.136, 18.772], [6.362, 2.229, 16.575], [4.836, 2.252, 13.582], [0.444, 0.79, 11.944], [10.168, 3.713, 16.378], [2.276, 0.378, 16.842], [6.846, 5.65, 15.275], [2.466, 4.296, 17.198], [4.047, 5.853, 15.623], [7.048, 2.239, 14.918], [10.146, 7.502, 16.407], [9.398, 5.594, 15.097], [1.223, 9.042, 15.016], [0.228, 1.364, 15.256], [7.53, -0.044, 14.194]]}, "run_times": ["melt and quench of 2 cells with the learned potential PET-MAD, 64 runs (165 atoms): 2,570 to 5,866 s each on 4 vCPUs (AMD EPYC, Intel Xeon).", "r²SCAN relaxation, 127 runs (165 atoms): 171 to 1,228 s each on 16 vCPUs (AMD EPYC, Intel Xeon).", "HSE06 single point, 4 runs (165 atoms): 699 to 2,235 s each on 16 vCPUs (AMD EPYC, Intel Xeon)."]}